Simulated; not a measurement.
{"formula": "MgPt2O6", "space_group": "P-31m", "property": "plasma frequency and Fermi velocity", "method": {"name": "r²SCAN", "program": "The DFT code and BoltzTraP2 26.3.1", "known_error": "In our tests on 28 metals, its plasma frequencies missed the measured ones by 13% in the median and were mostly too high, most of all in the magnets Fe and FeSn, at 1.7 and 2.6 times the measured."}, "notes": ["BoltzTraP2 interpolated the bands from 677 irreducible k-points. The sums over the Fermi surface are at 300 K, without spin–orbit coupling. The plasma frequency is Drude's, unscreened. All electrons are taken to have one mean free path λ, which isn't calculated. Correlations that make electrons heavier are left out.", "These are the figures of the magnetic order that is given, and can change much with that order.", "The remaining notes are on the crystal's structure and ground state.", "Without a U, r²SCAN can turn an insulating oxide or halide with moments into a metal.", "r²SCAN can give a metal moments that are too large, or that the real one lacks, and can choose the wrong order."], "caution": "Some of these results are doubtful; see the notes after them.", "structure": {"cell": {"a": 5.145, "c": 4.316}, "sites": [["Mg", "1a", 0, 0, 0], ["Pt", "2d", "1/3", "2/3", 0.5], ["O", "6k", 0.3473, 0, 0.2578]], "relaxed_in": "r²SCAN", "starting_structure": "a calculated one from the Alexandria database"}, "values": {"plasma_frequency_eV": 1.44, "rms_fermi_velocity_1e5_m_per_s": 1.86, "resistivity_times_mean_free_path_1e-16_ohm_m2": 45.6, "lowest_plasma_frequency_eV": 1.19, "highest_plasma_frequency_eV": 1.83, "resistivity_times_mean_free_path_along_best_axis_1e-16_ohm_m2": 28.4, "resistivity_times_mean_free_path_along_worst_axis_1e-16_ohm_m2": 65.5, "spin_polarisation_of_current_percent": -100}, "ground_state": {"method": "r²SCAN", "program": "dft", "energy_above_hull_meV_per_atom": 91, "magnetic_order": "ferromagnetic"}, "notes_on_the_results": {"notes": ["The plasma frequency is 1.19 eV in the ab plane and 1.83 along c, with a root mean square of 1.44.", "The resistivity times λ is 65.5 × 10⁻¹⁶ Ω m² in the ab plane and 28.4 along c, with a harmonic mean of 45.6.", "The mean plasma frequency is 0.00 eV for the majority spin and 1.44 eV for the minority spin, which add in squares. In these sums the two spins have 0.00 and 0.25 states per eV and atom. With one relaxation time, the current's spin polarisation is 100%, in favour of the minority spin.", "In this method it has few carriers, whose number rests on a slight overlap of the bands, so these figures are only rough.", "The remaining notes are on the crystal's structure and ground state.", "The Pt ions lie on a symmetry axis and, by a rough count from the net moment, may have their d level partly filled, and no run started from a Jahn–Teller distortion that alternates from ion to ion. So r²SCAN could have missed a gap that needs such a distortion, or an order of the orbitals or charges.", "Spin–orbit coupling takes the ground state's density of states at the Fermi level from 0.26 to 0.38 per eV per atom."]}, "run_times": {"this_property": ["r²SCAN single point with band energies, 5 runs (9 atoms, 1,200 k-points, spin-polarised): from 12 s (bands at 266 k-points) to 20 s (bands at 677 k-points) on 16 vCPUs (AMD EPYC), summing to 72 s.", "BoltzTraP2, band interpolation and Boltzmann transport, 3 runs (9 atoms, 7 bands): from 6 s (107 irreducible k-points) to 9 s (677 irreducible k-points) on 4 vCPUs (AMD EPYC), summing to 21 s.", "Together these used 21 vCPU-minutes."]}}